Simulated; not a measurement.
{"formula": "InGa3N4", "space_group": "Cm", "property": "point defect", "of": {"defect": "interstitial Ga"}, "method": {"name": "r²SCAN supercell at one k-point, searched from several starting structures in PBEsol, relaxed in VASP, given its energies by single points in our DFT code, corrected for its size, and set against HSE06's band edges", "program": "VASP 6.6.1 for the supercells' structures, with our DFT code for their energies, our DFT code for the band edges and the permittivity, and pydefect 0.10.1 for the correction", "known_error": "This sort of defect wasn't checked systematically, but donors' levels deeper than 0.1 eV were 0.4 eV from measured ones on average, and anion vacancies' 0.6 eV; formation energies were 0.5 eV off for Schottky and Frenkel pairs, nearly all in halides, and a like calculation of neutral oxygen vacancies was 0.8 eV off. All those tests but the oxygen vacancies' had VASP's energies for the supercells, and not our DFT code's. The cells weren't relaxed again in our DFT code, which would usually change the energies only slightly."}, "notes": ["Charges from +3 to +1 were calculated, in a supercell of 72 atoms whose images lie 9.8 Å apart. There, at one mean-value k-point, away from Γ, VASP relaxed six defect structures with PBEsol, and then, with r²SCAN, the best at each charge that the defect held. A relaxation stops, often at its first step in the second functional, once it is predicted to gain under 4 meV more in the first or 8 meV in the second, and that gain is counted. One that runs out of steps may have up to 50 meV left. The size correction (after Kumagai and Oba) uses a static permittivity of 10.6 to 11.5 by axis.", "The remaining notes are on the crystal's structure and ground state.", "The gap in r²SCAN is typically 20 to 30% too narrow, by our tests."], "caution": "Some of these results are doubtful; see the notes after them.", "values": {"host_band_gap_eV": 2.18, "stable_charges": [3, 2, 1, 0], "further_charges_may_be_stable": true, "transition_levels": [{"charges": "+3/+2", "above_valence_band_eV": 2.02, "below_conduction_band_eV": 0.16, "kind": "shallow donor"}, {"charges": "+2/+1", "above_valence_band_eV": 2.07, "below_conduction_band_eV": 0.11}, {"charges": "+1/0", "above_valence_band_eV": 2.16, "below_conduction_band_eV": 0.02, "kind": "shallow donor"}], "formation_energy_with_fermi_level_at_valence_band_top_eV": {"+3": 1.24, "+2": 3.27, "+1": 5.33, "0": 7.5}, "formation_energy_with_fermi_level_in_mid_gap_eV": 4.52, "growth_for_these_energies": {"chemical_potentials_from_elements_at_0_K_eV": {"Ga": -1.11}, "in_equilibrium_with": ["the phases into which the crystal would decompose, in its place", "elemental In", "solid GaN from the Materials Project"]}}, "structure": {"cell": {"a": 12.063, "b": 3.266, "c": 5.681, "beta": 117.8}, "sites": [["In", "2a", 0, 0, 0], ["Ga", "2a", 0.2459, 0, 0.5812], ["Ga", "2a", 0.4981, 0, 0.5038], ["Ga", "2a", 0.7542, 0, 0.0913], ["N", "2a", 0.1994, 0, 0.1997], ["N", "2a", 0.4265, 0, 0.7427], ["N", "2a", 0.6864, 0, 0.6925], ["N", "2a", 0.9374, 0, 0.2919]], "relaxed_in": "r²SCAN", "starting_structure": "an ordered model of a disordered alloy, made by putting other elements into a structure from the Materials Project or the Crystallography Open Database and relaxing it with the learned potential PET-OMat"}, "ground_state": {"method": "r²SCAN", "program": "our DFT code", "energy_above_hull_meV_per_atom": 55, "magnetic_order": "none"}, "notes_on_the_results": {"notes": ["Aligned by the mean electrostatic potential, HSE06's valence-band top lies 0.54 eV below r²SCAN's, and its conduction-band bottom 0.25 eV above r²SCAN's, whose gap is 1.39 eV with the supercell's settings. Unless it is said below, a deep level stays put while those edges move, so its depth changes by that edge's shift.", "The formation energies and levels are from single points in our DFT code with r²SCAN, at the same k-point, on the structures that VASP relaxed: the perfect cell's and the defect's at charges of +3, +2 and +1. The elements' energies are our DFT code's too, as the chemical potentials are. The structures, the spins, the orbitals that decide which states count and the band masses are VASP's. So are r²SCAN's own gap and band edges above.", "The level (+3/+2) is shallow: no deeper state of its electron was found by a search that began in PBEsol, and a hydrogen-like model with a calculated band mass of 0.15 free-electron masses binds it by roughly 0.16 eV. The level (+1/0) is shallow: no supercell had that charge, and a hydrogen-like model with a calculated band mass of 0.15 free-electron masses binds it by roughly 0.018 eV.", "At a charge of +3, it has 5 N at 1.96 to 2.28 Å and 1 Ga at 2.37 Å. At a charge of +1, it has 3 N at 2.01 to 2.08 Å and 1 Ga at 2.43 Å.", "By these energies the crystal can't form from N₂ at 1000 K and 1 bar (−1.03 eV for N), so, of the growths that its competing phases allow, the one that needs the least of that gas is taken, whether or not it is the best. These energies put the crystal 55 meV per atom above its competing phases of other formulas, so it is taken as level with them, which narrows the chemical potentials' range or fixes them. From its element at 0 K, whatever else that would form, it costs 1.11 eV less.", "No run was made at a charge of 0, so a deeper state there isn't ruled out. No run was made at a negative charge, since the search stops where PBEsol shows no level of the defect's own for more electrons, so such a state isn't ruled out.", "No growth is in equilibrium with so unstable a crystal. Its own atoms' chemical potentials are on average 0.06 eV higher than those that are used, and one element's may be several times that, which would shift the formation energies, but not the levels.", "The size correction reaches 2.2 eV, so the energy at a charge of +3 is less sure. Only its likeliest places were calculated, so a lower one may have been missed. Only the nearest neighbours are listed, so longer bonds may be left out."]}, "run_times": {"this_property": ["Our DFT code, r²SCAN single point, 5 runs: from 4 s (8 atoms, 96 k-points) to 50 s (73 atoms, 1 k-point, spin-polarised, charged cell) on 4 vCPUs, summing to 2.4 min.", "Our DFT code, HSE06 single point with band energies (8 atoms, 225 k-points, bands at 1 k-point): 77 s on 16 vCPUs (AMD EPYC).", "Our DFT code, r²SCAN single point with band energies (8 atoms, 225 k-points, bands at 4 k-points): 9 s on 4 vCPUs (AMD EPYC).", "Our DFT code, r²SCAN DFPT Γ-point phonons, permittivity and Born charges with their ground state (8 atoms, 240 k-points, 1,080-point k-mesh for the density and further k-points of its own for the field's response): 61 s on 16 vCPUs (AMD EPYC).", "pydefect, finite-size charge corrections, 9 runs: 2 to 3 s each on 4 vCPUs, summing to 20 s.", "Its runs, timed or not, include those on the perfect crystal, and any on an element, but not those behind its hull of competing phases."]}}